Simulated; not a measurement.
{"material": "amorphous Si₈₈P₁₂ oxide", "nominal_atomic_percent": {"O": 67.32, "P": 3.92, "Si": 28.76}, "how_its_cells_were_made": "The learned potential PET-MAD-S 1.6 cooled 6 melts of about 101 atoms (starting temperature 4300 to 4400 K) at 95 to 98 K/ps, with its pressure corrected to DFT's, to 45% of their starting temperature, and then to 300 K in a few ps. VASP, in r²SCAN+rVV10 without spin, then relaxed each glass's atoms and volume at 0 K. Springs kept the hot anions from pairing. So fast a quench leaves more disorder than a real glass has, and the composition may really crystallise or unmix.", "cell": "Number 4 of 6. One cell's values scatter about the glass's.", "atoms_in_the_cell": {"O": 68, "P": 4, "Si": 29}, "structure": {"method": "A learned potential's quench, last relaxed in r²SCAN+rVV10 by our DFT code.", "cubic_cell_side_angstrom": 11.133, "positions_angstrom": {"O": [[10.06, 6.1, 1.48], [6.66, 1.74, 7.56], [7.66, 1.44, 5.36], [2.21, 8.76, 3.53], [5.16, 1.52, 5.57], [2.44, 2.85, 5.23], [4.65, 4.7, 5.19], [6.33, 3.11, 1.17], [10.53, 3.47, 1.14], [9.61, 2.01, 6.95], [6.43, 3.18, 3.73], [0.33, 4.39, 5.6], [3.46, 1.54, 3.39], [3.39, 10.71, 5.03], [7.37, 9.17, 3.75], [6.61, 8.38, 7.95], [6.11, 5.45, 0.11], [2.58, 8.49, 6.04], [8.4, 4.2, 2.38], [6.77, 3.76, 9.29], [10.72, 0.85, 2.13], [6.24, 9.28, 10.37], [9.8, 10.34, 8.87], [9.5, 5.94, 4.86], [9.32, 9.79, 6.43], [2.19, 3.24, 9.59], [9.26, 8.0, 8.22], [8.65, 4.64, 10.92], [0.43, 6.95, 6.14], [4.21, 10.86, 11.01], [0.68, 8.13, 1.69], [9.68, 8.15, 3.12], [4.93, 1.78, 9.48], [1.2, 2.48, 7.39], [6.91, 5.65, 4.41], [9.68, 10.64, 4.03], [4.48, 6.18, 7.5], [4.05, 3.8, 0.31], [9.01, 0.81, 10.83], [5.05, 5.01, 2.54], [6.42, 10.6, 6.32], [0.15, 10.68, 11.02], [4.81, 3.57, 7.56], [1.64, 4.51, 0.61], [0.91, 0.96, 4.27], [1.46, 1.77, 0.74], [8.14, 1.56, 2.2], [8.31, 3.81, 5.73], [7.56, 6.35, 9.31], [0.03, 1.52, 9.4], [4.77, 10.43, 8.51], [4.32, 8.0, 9.27], [1.39, 3.18, 2.89], [9.73, 2.18, 4.38], [2.56, 4.74, 6.88], [2.56, 0.72, 9.05], [3.12, 8.36, 1.13], [3.23, 5.65, 9.83], [5.59, 9.28, 1.77], [8.66, 10.15, 1.67], [2.05, 7.23, 8.22], [7.78, 6.26, 6.78], [0.35, 9.07, 7.6], [0.49, 6.3, 3.59], [1.76, 10.42, 1.85], [5.56, 11.09, 3.54], [4.75, 8.65, 4.25], [6.61, 0.29, 0.61]], "P": [[2.04, 8.86, 1.97], [8.91, 2.36, 5.72], [6.46, 0.91, 6.25], [9.92, 9.34, 7.67]], "Si": [[5.34, 4.38, 1.05], [4.09, 0.38, 9.51], [1.56, 3.61, 6.33], [3.27, 9.13, 4.73], [0.97, 3.23, 1.33], [2.02, 2.1, 3.9], [7.27, 5.04, 10.18], [8.15, 0.42, 1.03], [10.77, 7.15, 2.49], [0.77, 0.35, 1.13], [5.6, 10.17, 0.43], [8.84, 9.53, 3.17], [2.78, 4.33, 10.6], [4.18, 4.79, 6.73], [1.36, 7.95, 6.97], [7.36, 2.95, 2.4], [5.72, 4.64, 3.97], [4.4, 0.67, 4.38], [7.78, 7.28, 8.03], [5.84, 9.49, 3.35], [9.42, 4.64, 1.19], [10.5, 0.85, 3.74], [1.5, 1.96, 8.89], [10.28, 0.3, 9.97], [3.51, 6.75, 8.7], [5.51, 9.03, 8.95], [11.09, 5.87, 5.06], [8.12, 5.43, 5.46], [5.79, 2.74, 8.53]]}}, "density": {"method": "The volume that VASP's r²SCAN+rVV10 gave after the learned potential's quench.", "known_error": "It was 4% from the measured density (root mean square) in 45 oxide glasses and dense films.", "g_per_cm3": 2.44}, "thermal_conductivity": {"method": "Calculated by the harmonic theory of Allen and Feldman, in r²SCAN+rVV10 without spin, by our plane-wave PAW DFT code. That relaxed the cell's atoms again at its volume, to 0.003 eV/Å, and found its force constants by perturbation theory, at 500 eV and Γ. They were interpolated to 4×4×4 wavevectors, with the long-ranged forces of the Born charges. A mode's diffusivity sums its couplings to the others by the heat flux, and we gave that sum's delta function a Gaussian's standard deviation of 1.5 meV, which is four spacings of the lower half of the modes. The modes have Bose–Einstein statistics, and the structure is frozen at every temperature. Anharmonicity, the long free paths of sound waves, any electrons' heat and a film's interfaces are left out.", "known_error": "It usually reads low, and it failed its check on films. For about 55 bulk oxide glasses at room temperature, it gave a median 0.8 of the measured value, and 0.65 to 1.1 for eight in ten. About a quarter of those were measured as diffusivities, which we multiplied by our own heat capacities. For 19 oxide and nitride films the median was 0.8 too, but that range was 0.5 to 1.6, and it predicted the changes between one laboratory's films no better than assuming none. In–Zn and In–Ga–Zn oxides read 0.45 to 0.75, and no oxide of Hf or Zr could be checked. Other temperatures are nearly unchecked, and the cold values can be much lower still, as Si₃N₄'s was at 100 K.", "at_300_k_w_per_m_k": 1.01, "along_x_y_and_z_at_300_k_w_per_m_k": [1.1, 0.909, 1.03], "by_temperature_w_per_m_k": {"100 K": 0.51, "150 K": 0.706, "200 K": 0.841, "250 K": 0.939, "300 K": 1.01, "400 K": 1.11, "500 K": 1.18, "600 K": 1.22}}, "dielectric_response": {"method": "Perturbation theory in r²SCAN+rVV10 by our DFT code, on a shifted 2×2×2 mesh, with the ions' part from the harmonic modes at Γ. One soft mode can dominate that part in a cell.", "known_error": "These weren't themselves checked against measurements. In 356 oxide cells both constants were a median 2% above those of a method in VASP, whose static constant erred by about 25% against measured oxides. That one was 1.6 to 1.8 times too high for five of nine films with much La or Zr, and only 0.4 to 0.6 of the four highest measured constants, those of Nb₂O₅, SrTa₂O₆, LaLuO₃ and a bismuth borate.", "electronic_dielectric_constant": 2.27, "static_dielectric_constant": 4.2, "mean_born_charges_e": {"O": -1.61, "P": 3.46, "Si": 3.29}}, "run_times": ["r²SCAN+rVV10 relaxation, perturbation theory with a field and Allen–Feldman sums in our DFT code (101 atoms): 491 s on 16 vCPUs (AMD EPYC)."]}